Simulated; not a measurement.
{"formula": "Rb2ZnBr4", "space_group": "Pnma", "property": "surface energy and band edges", "of": {"face": "(0 0 1)", "termination": "Rb, with 2 Br at 0.21 Å beneath it as cut"}, "method": {"name": "r²SCAN+rVV10 on a slab, with HSE06 for the band edges that are marked so", "program": "dft", "known_error": "In our tests on ten faces, ionisation energies were on average 0.4 eV off in HSE06 and 0.8 in r²SCAN, and up to 1.1 and 1.7 too low (MgO), and seven faces' affinities 0.3 and 0.4 eV off on average, and up to 0.9 and 1.2; the surface energy is untested."}, "notes": ["The cut breaks 8.3 Rb–Br (3.48 Å) bonds per nm², for the two new faces together.", "The slab is bare and stoichiometric. A learned potential (PET-OMat) chose its cut and starting positions, from which r²SCAN+rVV10 relaxed it, with its middle held. A reconstruction may have been missed.", "The remaining notes are on the crystal's structure and ground state.", "The gap of a halide in r²SCAN+rVV10 is typically 25 to 35% too narrow, by our tests."], "values": {"surface_energy_J_per_m2": 0.15, "ionisation_energy_eV": 6.2, "electron_affinity_eV": 1.89, "ionisation_energy_hse06_eV": 6.66, "electron_affinity_hse06_eV": 1.7, "gap_at_face_eV": 4.3, "tensile_surface_stress_averaged_over_directions_N_per_m": 0.0, "outer_atoms_move_out_from_slab_middle_A": {"Rb": -0.12}}, "structure": {"cell": {"a": 9.66, "b": 7.488, "c": 13.178}, "sites": [["Rb", "4c", 0.0207, 0.25, 0.1707], ["Rb", "4c", 0.3778, 0.25, 0.9163], ["Zn", "4c", 0.2741, 0.25, 0.5763], ["Br", "4c", 0.0205, 0.25, 0.9082], ["Br", "4c", 0.1849, 0.25, 0.4055], ["Br", "8d", 0.1746, 0.5079, 0.6548]], "relaxed_in": "r²SCAN+rVV10", "starting_structure": "a calculated one from the Materials Project", "slab": {"atoms": 56, "thickness_A": 26.4, "surface_cell": {"a": 7.49, "b": 9.66, "gamma": 90.0}}}, "ground_state": {"method": "r²SCAN+rVV10", "program": "dft", "energy_above_hull_meV_per_atom": 0, "magnetic_order": "none"}, "notes_on_the_results": {"notes": ["The remaining notes are on the crystal's structure and ground state.", "The crystal's relaxation began in space group Pna2_1 with 28 atoms in the primitive cell, and ended within 0.03 Å of the higher symmetry of space group Pnma."]}, "run_times": {"this_property": ["The learned potential PET-OMat, first guess at the structure, which DFT may not use (28 atoms): 11 s on 4 vCPUs (AMD EPYC).", "The learned potential PET-OMat, screening and relaxations of candidate slabs, 4 runs: from 1.9 min (at most 128 atoms, 1 face) to 7.9 min (at most 128 atoms, 12 faces) on 16 vCPUs, summing to 16 min.", "r²SCAN+rVV10 relaxation in a fixed cell, 8 runs (cell with vacuum): from 21 s (28 atoms, 6 k-points, 5 steps) to 4.4 min (84 atoms, 6 k-points, 9 steps) on 16 vCPUs, summing to 12 min.", "r²SCAN+rVV10 single point, 10 runs: from 16 s (28 atoms, 24 k-points) to 1.7 min (84 atoms, 6 k-points, cell with vacuum) on 16 vCPUs, summing to 8.5 min.", "r²SCAN+rVV10 single point, 3 runs (28 atoms): from 41 s (18 k-points) to 53 s (4 k-points, cell with vacuum) on 4 vCPUs (Intel Xeon), summing to 2.3 min.", "r²SCAN+rVV10 single point with band energies, 4 runs (cell with vacuum): from 1.8 min (84 atoms, 6 k-points, bands at 12 k-points) to 3.8 min (84 atoms, 6 k-points, bands at 17 k-points) on 16 vCPUs, summing to 10 min.", "r²SCAN+rVV10 single point with band energies, 2 runs (28 atoms, bands at 1 k-point): 28 s (8 k-points) and 42 s (12 k-points) on 4 vCPUs (Intel Xeon).", "HSE06 single point with band energies (28 atoms, 8 k-points, bands at 1 k-point): 39 s on 32 vCPUs (Intel Xeon).", "HSE06 single point, 2 runs (cell with vacuum): 30 s (28 atoms, 4 k-points) and 66 s (56 atoms, 2 k-points) on 16 vCPUs (AMD EPYC).", "Together these used 14 vCPU-hours.", "These runs were for 4 cuts of its faces together."]}}